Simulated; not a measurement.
{"formula": "La4SeS5", "space_group": "Immm", "property": "refractive index and optical absorption", "method": {"name": "r²SCAN+rVV10 by independent particles, moved to HSE06's gap, without excitons, local fields, phonons or spin–orbit coupling", "program": "dft", "known_error": "In our tests on 54 crystals with direct gaps over 1.2 eV, it missed the refractive index measured below the gap by 3% on average, while Abbe numbers were about a quarter too high, and absorption near the edge was often only half the measured."}, "notes": ["r²SCAN+rVV10 misplaces the f levels of La, so the transitions from or to them are unreliable.", "The onsets share the error of HSE06's gap. In our tests on 150 semiconductors to which it gave 1 to 4 eV, HSE06 missed the measured gap by 0.3 eV on average, and was up to about 1 eV too narrow in ionic ones.", "The remaining notes are on the crystal's structure and ground state.", "The gap in r²SCAN+rVV10 is typically 20 to 30% too narrow, by our tests."], "caution": "Some of these results are doubtful; see the notes after them.", "values": {"refractive_index_at_long_wavelengths": 2.44, "electronic_permittivity": 5.97, "refractive_index_at_589_nm": 2.64, "refractive_index_at_589_nm_by_polarisation": {"along a": 2.63, "along b": 2.68, "along c": 2.6}, "birefringence_at_long_wavelengths": 0.016, "birefringence_at_589_nm": 0.073, "abbe_number": null, "onset_of_direct_absorption_at_1_per_μm_eV": 2.34, "onset_above_band_gap_eV": 0.81, "onset_of_direct_absorption_at_10_per_μm_eV": 3.66, "direct_absorption_at_589_nm_per_μm": 0.17, "efficiency_of_an_ideal_solar_cell_0.5_μm_thick_by_direct_absorption_percent": 10.1}, "structure": {"cell": {"a": 4.342, "b": 7.987, "c": 16.594}, "sites": [["La", "4g", 0, 0.2378, 0], ["La", "4i", 0, 0, 0.2885], ["Se", "2c", 0.5, 0.5, 0], ["S", "2b", 0, 0.5, 0.5], ["S", "8l", 0, 0.2698, 0.1679]], "relaxed_in": "r²SCAN+rVV10", "starting_structure": "a calculated one from the Alexandria database"}, "ground_state": {"method": "r²SCAN+rVV10", "program": "dft", "energy_above_hull_meV_per_atom": 107, "magnetic_order": "none"}, "notes_on_the_results": {"notes": ["Every transition is moved up by 0.39 eV, which makes the least direct gap 1.53 eV, as in HSE06. That is also its band gap, to within 0.02 eV.", "The transition across r²SCAN+rVV10's least direct gap, at Γ, is forbidden or nearly so: its Kane energy 2|p|²/m is under 0.01 eV. The first transition at that point whose mean Kane energy is 1 eV or more lies 1.18 eV higher.", "Direct absorption that is under 1 per μm, but can still matter in a thick piece, begins at the least direct gap of 1.53 eV.", "Some polarisation reaches 1 per μm at 2.27 eV, and at 3.49 eV all of them do, a spread of 1.23 eV. By axis, it is first reached at 2.68 eV along a, 2.27 eV along b and 3.49 eV along c.", "Up to 9 eV, the mean ε₂, smoothed by 0.1 eV, has peaks of 0.72 at 2.9 eV, 8.3 at 4.8 eV and 8.9 at 7.2 eV.", "Light of 589 nm lies above the direct gap, so the index there is the real part of a complex one, which we haven't tested and which can change fast with the wavelength. The mean index rises by 0.1461 from 656 to 486 nm, for an Abbe number of 11.2, which doesn't count, since the crystal absorbs at or near those wavelengths.", "Sunlight (AM1.5G) offers 28.3 mA/cm² above the band gap of 1.52 eV, of which a film 500 nm thick on a mirror, with no reflection at its front, absorbs 9.2. With only the radiative loss of a perfect absorber with that gap, a film's efficiency would be 10.1%."]}, "run_times": {"this_property": ["HSE06 single point with band energies (10 atoms, 48 k-points, bands at 3 k-points): 18 s on 16 vCPUs (AMD EPYC).", "r²SCAN+rVV10 single point with independent-particle optics (10 atoms, 60 k-points, 30-point k-mesh for the optics, 145 bands, k·p interpolation between the k-points): 82 s on 4 vCPUs (AMD EPYC).", "r²SCAN+rVV10 single point with independent-particle optics (10 atoms, 60 k-points, 1 k-point for the optics, 65 empty bands): 29 s on 4 vCPUs (AMD EPYC).", "Together these used 12 vCPU-minutes."]}}